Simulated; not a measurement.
{"series": "The hops that limit the travel of guests between the sites in zinc-blende BAs, at the charge +1", "what_changes": "the guest", "about": "These values are gathered from the members' own records, and the series may have further members that aren't given here. A pair of members is compared in the methods that have both. The methods disagree on it if two put it in opposite orders, each by more than any stated margin, and it's otherwise too close to tell if one is within that margin. Signs are counted likewise. A percentage is null where the mean size is within the margin. Agreement between methods doesn't show that they're right.", "quantities": [{"quantity": "the migration volume, in Å³", "methods_and_checks": ["Plane-wave PAW DFT, from supercells' stresses, with each method on its own lattice. This kind missed its check against measurements. The main methods missed five measured migration volumes, all small, by 93% of their mean size on average. Only one was in a host with a gap, germanium, where r²SCAN has the right sign but over twice the size. No saddle's anisotropy was checked. A migration volume can depend on the supercell's size, mostly in oxides and Ge. In r²SCAN a larger supercell changed 13 of 77 migration volumes by over 10% and 0.5 Å³, with a median of 19% among those. Ten of them were among the 32 in oxides, and two among the five in Ge."], "members": [{"member": "an interstitial Au", "r²SCAN": 5.0, "HSE06": 4.8, "PBEsol": 4.3}, {"member": "an interstitial Br", "note": "The atom that moves most is As.", "r²SCAN": 0.9, "HSE06": 1.0, "PBEsol": 0.9}, {"member": "an interstitial Cl", "note": "The atom that moves most is As.", "r²SCAN": 1.9, "HSE06": 2.0, "PBEsol": 1.6}, {"member": "an interstitial Co", "r²SCAN": 3.9, "HSE06": 3.8, "PBEsol": 3.3}, {"member": "an interstitial Cr", "r²SCAN": 5.0, "HSE06": 4.5, "PBEsol": 5.5}, {"member": "an interstitial H", "r²SCAN": -3.6, "HSE06": -3.2, "PBEsol": -3.3}, {"member": "an interstitial K", "r²SCAN": 1.0, "HSE06": 1.0, "PBEsol": 1.0}, {"member": "an interstitial Li", "r²SCAN": 2.8, "HSE06": 2.7, "PBEsol": 2.7}, {"member": "an interstitial Mn", "r²SCAN": 5.8, "HSE06": 5.2, "PBEsol": 5.9}, {"member": "an interstitial N", "r²SCAN": -1.2, "HSE06": -1.6, "PBEsol": -1.6}, {"member": "an interstitial Na", "r²SCAN": 3.4, "HSE06": 3.2, "PBEsol": 3.2}, {"member": "an interstitial P", "note": "The atom that moves most is As.", "r²SCAN": -5.2, "HSE06": -5.1, "PBEsol": -5.2}, {"member": "an interstitial Sb", "r²SCAN": -2.9, "HSE06": -2.9, "PBEsol": -2.9}, {"member": "an interstitial Ta", "r²SCAN": 4.3, "HSE06": 3.6, "PBEsol": 2.3}, {"member": "an interstitial Ti", "note": "By the search, a change of spin on the way could lower the barrier.", "r²SCAN": 6.7, "HSE06": 6.3, "PBEsol": 6.3}, {"member": "an interstitial vanadium", "r²SCAN": 7.3, "HSE06": 7.1, "PBEsol": 7.2}], "agreement": {"margin": 0.7, "all methods": {"on_each_member's_sign": {"agree": 16, "disagree": 0}, "on_each_pair's_order": {"agree": 100, "disagree": 1, "too_close_to_tell": 19}}, "HSE06 against r²SCAN": {"on_each_member's_sign": {"agree": 16, "disagree": 0}, "on_each_pair's_order": {"agree": 106, "disagree": 0, "too_close_to_tell": 14}, "mean_difference": -0.169, "mean_absolute_difference_as_percent_of_the_mean_size": 6.7, "mean_absolute_difference_in_changes_between_members_as_percent_of_their_mean_size": 7.8}, "PBEsol against r²SCAN": {"on_each_member's_sign": {"agree": 16, "disagree": 0}, "on_each_pair's_order": {"agree": 103, "disagree": 1, "too_close_to_tell": 16}, "mean_difference": -0.244, "mean_absolute_difference_as_percent_of_the_mean_size": 9.4, "mean_absolute_difference_in_changes_between_members_as_percent_of_their_mean_size": 12.7}}}]}